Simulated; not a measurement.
{"formula": "BaPb2Cl6", "space_group": "P-31m", "property": "effective masses", "method": {"name": "r²SCAN+rVV10 without spin–orbit coupling or phonons, as the bare bands' conductivity masses, averaged over each edge's carriers at 300 K", "program": "The DFT code and BoltzTraP2 26.3.1", "known_error": "Without spin–orbit coupling, masses in compounds of Tl, Pb, Bi, Po or At can be far off, and in our tests on two lead chalcogenides were about four times the measured ones or more."}, "notes": ["A carrier's mass is the harmonic mean over directions.", "The distance to the next band is the least at one k-point, among the states within 0.1 eV of the edge.", "Spin–orbit coupling on its heavy atoms can change the masses markedly.", "The remaining notes are on the crystal's structure and ground state.", "Without spin–orbit coupling, the gap in r²SCAN+rVV10 of a halide of Tl or Pb is typically about 10% too narrow.", "With spin–orbit coupling a gap in r²SCAN+rVV10 is usually too narrow, so it needn't be nearer the real one than the gap without."], "structure": {"cell": {"a": 7.39, "c": 6.478}, "sites": [["Ba", "1a", 0, 0, 0], ["Pb", "2d", "1/3", "2/3", 0.5], ["Cl", "6k", 0.3505, 0, 0.2532]], "relaxed_in": "r²SCAN+rVV10", "starting_structure": "a calculated one from the Alexandria database"}, "values": {"electron_mass_mₑ": 0.76, "electron_masses_by_direction_mₑ": {"in the ab plane": 0.61, "along c": 1.5}, "electron_density_of_states_mass_mₑ": 0.77, "effective_density_of_conduction_states_at_300_K_per_cm3": 1.7e+19, "conduction_bottom_at": "A", "distance_to_the_next_conduction_band_eV": 0.8, "hole_mass_mₑ": 1.9, "hole_masses_by_direction_mₑ": {"in the ab plane": 2.1, "along c": 1.6}, "hole_density_of_states_mass_mₑ": 1.8, "effective_density_of_valence_states_at_300_K_per_cm3": 6.1e+19, "valence_top_at": "A", "distance_to_the_next_valence_band_eV": 0.3}, "ground_state": {"method": "r²SCAN+rVV10", "program": "dft", "energy_above_hull_meV_per_atom": 102, "magnetic_order": "none"}, "run_times": {"this_property": ["r²SCAN+rVV10 single point with band energies, 2 runs (9 atoms, 36 k-points): 9 s (bands at 37 k-points) and 14 s (bands at 40 k-points) on 4 vCPUs (Intel Xeon).", "r²SCAN+rVV10 single point with band energies, 3 runs (9 atoms, 36 k-points): from 6 s (bands at 99 k-points) to 14 s (bands at 320 k-points) on 16 vCPUs (Intel Xeon), summing to 30 s.", "BoltzTraP2, band interpolation and Boltzmann transport (9 atoms, 4 bands, 152 irreducible k-points): 3 s on 4 vCPUs (Intel Xeon).", "Together these used 9.7 vCPU-minutes."]}}